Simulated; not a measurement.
{"formula": "NaTl2YCl6", "space_group": "R-3", "property": "refractive index and optical absorption", "method": {"name": "r²SCAN+rVV10 by independent particles, moved to HSE06's gap, without excitons, local fields, phonons or spin–orbit coupling", "program": "dft", "known_error": "In our tests on 54 crystals with direct gaps over 1.2 eV, it missed the refractive index measured below the gap by 3% on average, while Abbe numbers were about a quarter too high, and absorption near the edge was often only half the measured."}, "notes": ["If p, d or f levels of Tl form a band edge, spin–orbit coupling mixes them, which can shrink the spread between polarisations.", "The onsets share the error of HSE06's gap. In our tests on ten halides of Tl or Pb, HSE06 without spin–orbit coupling missed the measured gap by 0.3 eV on average, either way.", "In our tests on five halides of Tl or Pb, HSE06's gap with the coupling was 0.4 to 1.0 eV narrower than the measured one.", "Coordinates of k are in the reciprocal axes of the conventional cell.", "The remaining notes are on the crystal's structure and ground state.", "The gap of a halide in r²SCAN+rVV10 is typically 25 to 35% too narrow, by our tests.", "With spin–orbit coupling a gap in r²SCAN+rVV10 is usually too narrow, so it needn't be nearer the real one than the gap without."], "caution": "Some of these results are doubtful; see the notes after them.", "values": {"refractive_index_at_long_wavelengths": 1.86, "electronic_permittivity": 3.44, "refractive_index_at_589_nm": 1.9, "refractive_index_at_589_nm_by_polarisation": {"across c": 1.91, "along c": 1.88}, "birefringence_at_long_wavelengths": 0.028, "birefringence_at_589_nm": 0.03, "abbe_number": 29, "onset_of_direct_absorption_at_1_per_μm_eV": 5.24, "onset_above_band_gap_eV": 0.08, "onset_of_direct_absorption_at_10_per_μm_eV": 5.49, "direct_absorption_at_589_nm_per_μm": 0, "efficiency_of_an_ideal_solar_cell_0.5_μm_thick_by_direct_absorption_percent": 0.0}, "structure": {"cell": {"a": 7.478, "c": 17.432}, "sites": [["Na", "3a", 0, 0, 0], ["Tl", "6c", 0, 0, 0.2517], ["Y", "3b", 0, 0, 0.5], ["Cl", "18f", 0.0116, 0.4297, 0.2517]], "relaxed_in": "r²SCAN+rVV10", "starting_structure": "a calculated one, made by putting other elements into a structure from the Materials Project or the Crystallography Open Database and relaxing it with the learned potential PET-OMat"}, "ground_state": {"method": "r²SCAN+rVV10", "program": "dft", "energy_above_hull_meV_per_atom": 22, "magnetic_order": "none"}, "notes_on_the_results": {"notes": ["Every transition is moved up by 0.65 eV, which makes the least direct gap 5.16 eV, as in HSE06. That is also its band gap.", "The transition across r²SCAN+rVV10's least direct gap, at the zone-boundary point k = (0, 0, 1.5), is allowed: its Kane energy 2|p|²/m is 1.09 eV, as a mean over polarisations (0.00 across c and 3.3 along c).", "Some polarisation reaches 1 per μm at 5.17 eV, and at 5.34 eV all of them do, a spread of 0.17 eV. By axis, it is first reached at 5.34 eV across c and 5.17 eV along c.", "Up to 12 eV, the mean ε₂, smoothed by 0.1 eV, has peaks of 8.3 at 7.1 eV and 3.2 at 9.2 eV.", "Spin–orbit coupling, which is left out, narrows the least direct gap by 0.23 eV, and may move the onsets by as much.", "The remaining notes are on the crystal's structure and ground state.", "Another structure of this formula, one from Alexandria in space group P2_1/c, lies 11 meV per atom below the crystal."]}, "run_times": {"this_property": ["HSE06 single point with band energies (10 atoms, 3×3×3 k-mesh, bands at 3 k-points): 19 s on 16 vCPUs (Intel Xeon).", "r²SCAN+rVV10 single point with independent-particle optics (10 atoms, 4×4×4 k-mesh, 100 bands, k·p interpolation between the k-points): 55 s on 4 vCPUs (Intel Xeon).", "r²SCAN+rVV10 single point with independent-particle optics (10 atoms, 4×4×4 k-mesh, 1 k-point for the optics, 34 empty bands): 28 s on 4 vCPUs (Intel Xeon).", "Together these used 11 vCPU-minutes."]}}